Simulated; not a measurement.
{"formula": "CrH", "space_group": "P6_3/mmc", "property": "relaxed structure and ground state", "method": {"name": "optB88-vdW", "program": "VASP 6.6.1", "in_general": "The crystal is relaxed with density functional theory in VASP, a plane-wave PAW code, using optB88-vdW, a nonlocal van der Waals functional, with spin. DFT starts from a learned potential's guess (PET-MAD or PET-OMat) where that lies near the starting structure, and from the starting structure too where the guess goes far. A few collinear magnetic orders are tried wherever a moment survives, and the relaxation keeps the starting symmetry unless such an order lowers it. All this is at 0 K, for perfectly ordered crystals, without zero-point energy, spin–orbit coupling or a Hubbard U. VASP gives the energies, forces and stresses, and our own optimiser moves the atoms and the cell, with the stress corrected for the finite cutoff."}, "structure": {"cell": {"a": 2.671, "c": 4.344}, "sites": [["Cr", "2c", "1/3", "2/3", 0.25], ["H", "2a", 0, 0, 0]], "relaxed_in": "optB88-vdW", "starting_structure": "a calculated one from the Alexandria database", "before_relaxation": {"space_group": "P6_3/mmc", "cell": {"a": 2.67, "c": 4.35}, "sites": [["Cr", "2c", "1/3", "2/3", 0.25], ["H", "2a", 0, 0, 0]]}}, "values": {"volume_Å3_per_atom": 6.71, "density_g_per_cm3": 6.56, "formation_energy_eV_per_atom": 0.024, "band_gap_eV": 0.0, "magnetic_order": "none"}, "notes_on_the_results": {"notes": ["Relaxed CrH: space group P6_3/mmc, 4 atoms in the primitive cell, 6.71 Å³ per atom, 6.56 g/cm³", "Neighbours: Cr has 6 H at 1.89 Å and 12 Cr (6 at 2.66 and 6 at 2.67 Å) [CrH₆ trigonal prism]. H has 6 Cr at 1.89 Å.", "Formation energy: 0.024 eV per atom, from antiferromagnetic bcc Cr (space group Im-3m) and H₂ molecules.", "Magnetism: no moments. No lower state came from starting with parallel or opposed spins.", "Band gap (optB88-vdW): none, so it is a metal. The density of states at the Fermi level, averaged over about 0.1 eV, is 0.55 per eV per atom."]}, "run_times": {"this_calculation": ["VASP, optB88-vdW single point, 17 runs (light settings): from 13 s (4 atoms, 1,152 k-points) to 12 min (8 atoms, 504 k-points, spin-polarised) on 16 vCPUs, summing to 26 min.", "VASP, optB88-vdW single point, 3 runs (16 atoms, 288 k-points, spin-polarised, light settings): 91 s to 3.2 min each on 32 vCPUs, summing to 6.3 min.", "The learned potential PET-OMat, finite-difference Hessian to precondition DFT's relaxation, 2 runs (4 atoms): 7 s each on 4 vCPUs (Intel Xeon).", "VASP, optB88-vdW relaxation, 2 runs (4 atoms, 4 steps): 48 s (847 k-points) and 93 s (4,800 k-points) on 16 vCPUs.", "VASP, optB88-vdW single point with band energies (4 atoms, 2,025 k-points, bands at 316 k-points): 42 s on 16 vCPUs (AMD EPYC).", "Together these used 11 vCPU-hours."]}}